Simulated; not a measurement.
{"step": "N• + H₂ → N–H + H", "site": "a dangling bond on N, backed by two Si", "place": "4.8 Å into the amorphous Si₃N₄ from interface 2, the N face, (000-1), of GaN under Si₃N₄", "stack": "Si₃N₄ on the polar faces of GaN", "series": ["the step X• + H₂ → X–H + H (X is the site's own atom), at the dangling bonds in a stack of Si₃N₄ on the polar faces of GaN", "X• + H₂ → X–H + H (X is the site's own atom), at the dangling bond that H180 leaves in a stack of Si₃N₄ on the polar faces of Al₀.₂₅Ga₀.₇₅N, and in stacks of the same bonding, by the channel's share of Al"], "model": "The clean cell has 292 atoms and is 11.5 × 11.5 Å in the plane. It repeats 12 Å of GaN and 11 Å of amorphous Si₃N₄, with no vacuum. In the plane the GaN has r²SCAN's lattice constant (a = 3.184 Å). The film is one small network of about 3.0 g/cm³, which stands in for the glass. 10% of its atoms are H, which its band edges and permittivity leave out. Interface 1 has 13 Ga–N bonds to the film. Interface 2 has seven N–Si bonds to the film, with three threefold N atoms left unbonded to it. Both faces' bonding was chosen by counting electrons, to fill every bond and to offset the crystal's polarisation. In r²SCAN the highest filled level, which lies mostly on N in the film, is 0.4 eV over the channel's valence edge. The cell has one twofold N atom, five fourfold N atoms and one fivefold Si atom. The cell is one of 48 networks that were annealed by switching bonds under a model of springs, with 21 H atoms on chosen sorts of site. The learned potential PET-MAD relaxed the lowest, and r²SCAN chose among eight for a low energy, a clean gap, a small field in the channel and a usual density. The cell was aged until 47 anneals and pushes with PET-MAD proposed nothing that r²SCAN put 0.01 eV lower. r²SCAN then relaxed its atoms and its period. A real interface has many local structures, and this is only one.", "method": "Plane-wave PAW DFT in our DFT code, with waves that fade out about a cutoff of 510 eV and end at 561, the one k-point (¼, ¼, ¼) and 0.01 eV of Gaussian smearing. A model of springs sketched routes for this step, with its possible partners and the sides from which they meet. PET-MAD and another learned potential followed those, and proposed 3 routes. The meta-GGA r²SCAN took a single point at each one's top, and relaxed the ends of each, with all atoms free in a fixed lattice. It ran a climbing-image nudged elastic band of five inner images on 2 of them, and the one with about the lowest top is given, with a preference for the named bonds and for low ends. The screened hybrid HSE06 then relaxed that route's ends and band again. The values in the double range-separated hybrid HISS and the long-range corrected hybrid LC-ωPBE are single points on HSE06's structures. The values in r²SCAN+rVV10 and the GGA RPBE are single points on r²SCAN's structures. The periodic images of each stage's fitted dipole are removed by this study's own model of layered dielectrics. Every functional's start, top and end were solved with a search for lower electronic states. This is one step at one site of one model, and another mechanism can be lower. The energies have no vibrations, tunnelling or temperature.", "known_errors": "Against 10 measured activation energies of H₂'s reaction with dangling bonds and of the H's loss, with zero-point terms, HSE06 was 0.35 eV off on average (16% of their size). That missed our marks, but beat predicting no change between like cases. The others' mean misses were: HISS 0.36 eV (17%), r²SCAN 0.39 eV (18%). At the Si and Ge of a channel, its barriers counted from H₂ in the gas were on average 0.33 eV too low (21%), and its energies to free an H atom 0.48 eV too high (18%). Some of the measured barriers count from H₂ dissolved in the oxide, which could move that first error by 0.1 eV (6%) either way. Those are all in Si, SiGe, SiC or SiO₂, and no other material's, passivant's or step's energy was checked. In 162 cases drawn at random, a wider search from another seed found a top over 0.1 eV lower in r²SCAN for 11, by up to 1.05 eV (65% of its barrier). In 124 cases, VASP's r²SCAN barrier on the same structures differed by 0.01 eV on average (0.9%). A site alone was relaxed once from the clean stack's structure, with no search for lower forms. ", "conventions": "The reaction energy is the end's less the start's. Each is this route's own local minimum, with the reactants or the products side by side, and their lowest form can lie well under it. Atoms keep their numbers in the clean stack, but for added ones and the site's own H, which follow those, and z runs across the layers. Each near atom is given in one periodic image, so a bond may cross the cell's edge. An IAO charge is an atom's charge in our DFT code's intrinsic atomic orbitals.", "bonds_in_HSE06": {"broken": ["H293–H294"], "formed": ["N179–H293"]}, "barrier_eV": {"HSE06": 0.08, "HISS": 0.17, "LC-ωPBE": 0.17, "r²SCAN": 0.06, "r²SCAN+rVV10": 0.06, "RPBE": 0.02}, "reverse_barrier_eV": {"HSE06": 0.58, "HISS": 0.68, "LC-ωPBE": 0.77, "r²SCAN": 0.46, "r²SCAN+rVV10": 0.48, "RPBE": 0.33}, "reaction_energy_eV": {"HSE06": -0.5, "HISS": -0.51, "LC-ωPBE": -0.59, "r²SCAN": -0.4, "r²SCAN+rVV10": -0.42, "RPBE": -0.31}, "eV over the neutral dangling bond alone and H₂ in the gas": {"start": {"HSE06": 0.48, "HISS": 0.4, "LC-ωPBE": 0.43, "r²SCAN": 0.42, "r²SCAN+rVV10": 0.3, "RPBE": 0.84}, "top": {"HSE06": 0.55, "HISS": 0.57, "LC-ωPBE": 0.6, "r²SCAN": 0.48, "r²SCAN+rVV10": 0.36, "RPBE": 0.86}, "end": {"HSE06": -0.02, "HISS": -0.11, "LC-ωPBE": -0.17, "r²SCAN": 0.02, "r²SCAN+rVV10": -0.12, "RPBE": 0.53}}, "eV over the neutral passivated site alone and a free H atom": {"start": {"HSE06": 0.69, "HISS": 0.68, "LC-ωPBE": 0.78, "r²SCAN": 0.4, "r²SCAN+rVV10": 0.32, "RPBE": 0.66}, "top": {"HSE06": 0.77, "HISS": 0.86, "LC-ωPBE": 0.95, "r²SCAN": 0.46, "r²SCAN+rVV10": 0.38, "RPBE": 0.68}, "end": {"HSE06": 0.19, "HISS": 0.17, "LC-ωPBE": 0.19, "r²SCAN": 0.0, "r²SCAN+rVV10": -0.1, "RPBE": 0.35}}, "reaction_energy_between_the_separated_parts_eV": {"HSE06": -0.22, "HISS": -0.28, "LC-ωPBE": -0.35, "r²SCAN": 0.02, "r²SCAN+rVV10": -0.03, "RPBE": 0.18}, "agreement_of_the_functionals": {"spread_of_the_barrier": "0.15 eV, or 188% of HSE06's barrier", "all_give_the_reaction_energy_one_sign": true}, "paths": {"HSE06": {"distance_along_it_angstrom": [0.0, 0.83, 1.49, 2.13, 2.93, 3.78, 4.6], "uncorrected_energy_eV": [0.0, 0.03, 0.08, -0.38, -0.44, -0.46, -0.5], "lengths_angstrom": {"N179–H293": [2.41, 1.98, 1.49, 1.03, 1.02, 1.02, 1.01], "H293–H294": [0.74, 0.75, 0.81, 1.57, 1.88, 2.66, 3.48]}}, "r²SCAN": {"distance_along_it_angstrom": [0.0, 0.84, 1.51, 2.09, 2.72, 3.68, 4.69], "uncorrected_energy_eV": [0.0, 0.02, 0.06, -0.27, -0.32, -0.34, -0.4], "lengths_angstrom": {"N179–H293": [2.39, 1.95, 1.49, 1.04, 1.03, 1.02, 1.02], "H293–H294": [0.74, 0.75, 0.82, 1.49, 1.73, 2.47, 3.47]}}}, "hydrogen's_vibrations_in_r²SCAN": {"moving_atoms_with_all_others_held": ["H293", "H294"], "harmonic_modes_per_cm": {"start": [270, 356, 475, 540, 627, 4376], "top": ["249i", 261, 496, 771, 951, 2733], "end": [225, 285, 326, 504, 1152, 3369], "H₂ in the gas": [4437]}, "zero_point_energy_to_add_eV": {"barrier": {"H": -0.089, "D": -0.063}, "top_over_H₂_in_the_gas": {"H": 0.05, "D": 0.03}, "reverse_barrier": {"H": -0.04, "D": -0.029}, "reaction_energy": {"H": -0.048, "D": -0.034}}}, "rates": {"about": "Estimates as (kT/h) exp(−barrier/kT), with any zero-point term above, and with no entropy or tunnelling. They are for atoms that already lie as at that end, so the supply of a reactant isn't in them. A barrier under 0.15 eV has none, nor has a path with no top between its ends, or an end that is held or that lies over a dip. The isotope ratio is from the harmonic partition functions of the modes above. An error of 0.1 eV is a factor of 18 at 125 °C, and of 6 at 400 °C.", "reverse at 125 °C": {"log10_per_second": {"HSE06": 6.1, "HISS": 4.8, "LC-ωPBE": 3.7, "r²SCAN": 7.6, "r²SCAN+rVV10": 7.3, "RPBE": 9.2}, "spread_in_decades": 5.5, "rate_over_that_with_D_for_every_moving_H": 1.9}, "reverse at 400 °C": {"log10_per_second": {"HSE06": 9.1, "HISS": 8.4, "LC-ωPBE": 7.7, "r²SCAN": 10.0, "r²SCAN+rVV10": 9.9, "RPBE": 11.0}, "spread_in_decades": 3.3, "rate_over_that_with_D_for_every_moving_H": 1.7}}, "electrons_in_HSE06": {"gap of GaN, eV": 3.21, "start": {"iao_charges": {"H293": 0.01, "H294": 0.01, "N179": -0.8}, "hirshfeld_spins": {"N179": 0.66, "N251": 0.12}, "localised orbitals over the valence edge of GaN": [{"eV": 2.18, "spin": "down", "filling": 0.0, "largest_shares": {"N179": 0.6, "N251": 0.11}}]}, "top": {"iao_charges": {"H293": 0.06, "H294": 0.05, "N179": -0.86}, "hirshfeld_spins": {"N179": 0.51, "H294": 0.18}, "localised orbitals over the valence edge of GaN": [{"eV": 2.3, "spin": "down", "filling": 0.0, "largest_shares": {"N179": 0.43, "H294": 0.2, "H293": 0.09}}]}, "end": {"iao_charges": {"H293": 0.32, "H294": -0.03, "N179": -1.02}, "hirshfeld_spins": {"H294": 0.67}, "localised orbitals over the valence edge of GaN": [{"eV": 4.54, "spin": "down", "filling": 0.0, "largest_shares": {"H294": 0.35}}]}}, "ends_in_HSE06": {"start": [{"atom": "H293", "bonds_angstrom": {"H294": 0.743}}, {"atom": "H294", "bonds_angstrom": {"H293": 0.743}}, {"atom": "N179", "bonds_angstrom": {"Si226": 1.68, "Si210": 1.716}, "bond_angles_degrees": [149.9]}], "end": [{"atom": "H293", "bonds_angstrom": {"N179": 1.015}}, {"atom": "H294", "bonds_angstrom": {}}, {"atom": "N179", "bonds_angstrom": {"H293": 1.015, "Si226": 1.71, "Si210": 1.732}, "bond_angles_degrees": [105.0, 113.2, 140.6]}]}, "near_atoms_in_HSE06_angstrom": {"start": {"H294": [-0.17, 0.77, 0.2], "H293": [0.09, 0.12, -0.06], "H178": [-1.9, 0.02, -0.48], "N179": [1.55, 0.22, 1.85], "N270": [-1.45, -1.91, 0.62], "N280": [1.84, -0.18, -1.67], "N278": [-1.02, -0.65, -2.28], "N177": [-2.63, 0.31, 0.17], "Si231": [0.56, -0.3, -2.85], "Si223": [-2.37, -0.74, 1.61], "N257": [0.12, 2.42, 1.83], "Si210": [1.83, 1.89, 1.56], "N169": [0.94, 2.32, -1.81], "Si199": [2.34, 1.45, -1.37], "Si226": [2.11, -1.36, 1.88], "H170": [0.76, 3.09, -1.19], "N235": [-1.87, 0.46, 2.82], "N277": [3.03, -1.71, 0.43], "N264": [2.78, 2.18, 0.08], "N282": [1.15, -2.82, 1.96], "Si191": [-3.76, 1.32, -0.56], "H158": [-1.73, 1.36, -3.45], "H166": [-1.45, 4.01, 0.31], "N251": [2.72, -1.08, 3.62], "N279": [2.7, 2.99, 2.55], "N236": [-3.58, 2.81, -1.45]}, "top, those over 0.1 Å from the start": {"H294": [0.0, 0.0, 0.0], "H293": [0.43, 0.11, 0.68], "N179": [1.47, 0.22, 1.75]}, "end, those over 0.1 Å from the start": {"H294": [-1.22, 2.08, -1.19], "H293": [0.47, 0.12, 1.14], "N179": [1.38, 0.19, 1.57]}}, "other_routes_in_r²SCAN": ["Its top lies 0.00 eV over the given one's."], "run_times": ["r²SCAN relaxation in our DFT code (292 atoms): 60 s on 16 vCPUs (AMD EPYC).", "r²SCAN single point with a search for lower states in our DFT code, 5 runs (291 to 293 atoms): 124 to 1,333 s each on 16 vCPUs (AMD EPYC, Intel Xeon).", "sketches of the reaction's routes from a model of springs: 4 s on 2 vCPUs (AMD EPYC).", "searches for saddles and their ends with a learned potential, and not DFT (293 atoms): 24 s on one shared H100.", "r²SCAN single point in our DFT code, 3 runs (293 atoms): 86 to 204 s each on 16 vCPUs (AMD EPYC, AMD EPYC 9755, Intel Xeon).", "r²SCAN relaxation of a reaction's end in our DFT code, 7 runs (291 to 293 atoms): 218 to 1,254 s each on 16 vCPUs (AMD EPYC, AMD EPYC 9755, Intel Xeon, Intel Xeon 6975P-C).", "search of the reaction's routes with the learned potential PET-MAD (293 atoms): 1,608 s on 16 vCPUs (AMD EPYC).", "r²SCAN elastic band in our DFT code, 2 runs (293 atoms): 1,517 to 3,857 s each on 32 vCPUs (AMD EPYC 9755, Intel Xeon).", "HSE06 relaxation in our DFT code (292 atoms): 520 s on 16 vCPUs (AMD EPYC).", "HSE06 single point with a search for lower states in our DFT code (292 atoms): 599 s on 32 vCPUs (AMD EPYC).", "HSE06 relaxation of a reaction's end in our DFT code (293 atoms): 1,296 s on 32 vCPUs (Intel Xeon).", "HSE06 relaxation of a reaction's end in our DFT code, 2 runs (291 to 293 atoms): 27 to 65 s each on one H100.", "HSE06 elastic band in our DFT code (293 atoms): 17,305 s on 32 vCPUs (AMD EPYC 9755).", "HSE06 single point with a search for lower states in our DFT code, 4 runs (291 to 293 atoms): 48 to 55 s each on one H100.", "HISS single point with a search for lower states in our DFT code, 4 runs (291 to 293 atoms): 52 to 97 s each on one H100.", "HISS single point with a search for lower states in our DFT code (292 atoms): 620 s on 32 vCPUs (AMD EPYC).", "RPBE single point with a search for lower states in our DFT code, 5 runs (291 to 293 atoms): 113 to 1,178 s each on 16 vCPUs (AMD EPYC, Intel Xeon).", "r²SCAN+rVV10 single point with a search for lower states in our DFT code, 5 runs (291 to 293 atoms): 159 to 664 s each on 16 vCPUs (AMD EPYC, Intel Xeon).", "LC-ωPBE single point with a search for lower states in our DFT code, 4 runs (291 to 293 atoms): 79 to 157 s each on one H100.", "LC-ωPBE single point with a search for lower states in our DFT code (292 atoms): 79 s on one H200.", "r²SCAN displacements of hydrogen in our DFT code, 3 runs (293 atoms): 699 to 1,667 s each on 16 vCPUs (AMD EPYC, Intel Xeon)."]}